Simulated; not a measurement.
{"formula": "BeTe", "space_group": "F-43m", "property": "point defect", "of": {"defect": "interstitial H"}, "method": {"name": "r²SCAN supercell at one k-point, searched from several starting structures in PBEsol, corrected for its size, and set against HSE06's band edges", "program": "VASP 6.6.1, with our DFT code for the band edges and the permittivity, and pydefect 0.10.1 for the correction", "known_error": "Hydrogen's levels were 0.07 eV from measured ones on average in eight semiconductors; formation energies were 0.5 eV off for Schottky and Frenkel pairs, nearly all in halides, and a like calculation of neutral oxygen vacancies was 0.8 eV off."}, "notes": ["Charges from +1 to −1 were calculated, in a supercell of 54 atoms whose images lie 12.0 Å apart. There, at one mean-value k-point, away from Γ, VASP relaxed eleven defect structures with PBEsol, and then, with r²SCAN, the best at each charge that the defect held. A relaxation stops, often at its first step in the second functional, once it is predicted to gain under 4 meV more in the first or 8 meV in the second, and that gain is counted. One that runs out of steps may have up to 50 meV left. The size correction (after Kumagai and Oba) uses a static permittivity of 8.2.", "H₂ is taken as no richer than at 1000 K and 1 bar, and all else is at 0 K.", "The remaining notes are on the crystal's structure and ground state.", "The gap in r²SCAN is typically 20 to 30% too narrow, by our tests.", "With spin–orbit coupling a gap in r²SCAN is usually too narrow, so it needn't be nearer the real one than the gap without."], "caution": "Some of these results are doubtful; see the notes after them.", "values": {"host_band_gap_eV": 2.7, "stable_charges": [1, -1], "transition_levels": [{"charges": "+1/-1", "above_valence_band_eV": 0.94, "below_conduction_band_eV": 1.76}], "formation_energy_with_fermi_level_at_valence_band_top_eV": {"+1": 1.49, "-1": 3.36}, "formation_energy_with_fermi_level_in_mid_gap_eV": 2.01, "growth_for_these_energies": {"favours_the_defect": "most", "chemical_potentials_from_elements_at_0_K_eV": {"H": -0.71}, "in_equilibrium_with": ["H₂ gas at 1000 K and 1 bar"]}}, "structure": {"cell": {"a": 5.658}, "sites": [["Be", "4a", 0, 0, 0], ["Te", "4c", 0.25, 0.25, 0.25]], "relaxed_in": "r²SCAN", "starting_structure": "a calculated one from the Materials Project"}, "ground_state": {"method": "r²SCAN", "program": "our DFT code", "energy_above_hull_meV_per_atom": 0, "magnetic_order": "none"}, "notes_on_the_results": {"notes": ["Aligned by the mean electrostatic potential, HSE06's valence-band top lies 0.29 eV below r²SCAN's, and its conduction-band bottom 0.04 eV above r²SCAN's, whose gap is 2.37 eV with the supercell's settings. These values leave out spin–orbit coupling, which narrows the ground state's gap by 0.29 eV. Unless it is said below, a deep level stays put while those edges move, so its depth changes by that edge's shift.", "The level (+1/−1) takes more than one electron at once (negative U), and there the charge 0 lies 0.33 eV higher with its hole self-trapped (and its self-interaction taken out).", "At a charge of +1, it has 1 Be at 1.63 Å and 1 Te at 1.77 Å. At a charge of −1, it has 2 Be at 1.44 Å, and 2 Be atoms have moved 0.9 Å towards it.", "The following capture's numbers are only for information, and aren't settled, since one of its two states is never stable. At a charge of 0 the defect can capture an electron from the conduction-band bottom, which frees 2.09 eV. The atoms then move, by 3.8 amu^½ Å in mass-weighted distance, and give 0.45 eV to phonons, so the emission peaks at 1.64 eV. Of that relaxation, 0.10 eV is the correction for the cell's size, mostly for the ions' polarisation beyond it. The motion and its forces are only those within the cell. By the forces that set off that motion, the phonons' mean energy is 34 meV, and so the Huang–Rhys factor is 13. That makes the band 0.29 eV wide at half its height in the cold, and 0.38 eV at 300 K. The two states' parabolas cross 1.5 eV up, which is the classical barrier to capture without light. Any error in HSE06's gap passes into these energies. This capture is at the level (0/−1), 0.61 eV above the valence-band top and 2.09 eV below the conduction-band bottom. That isn't among the levels above, since the state at a charge of 0 misses being stable by 0.33 eV where it comes nearest. In that state the hole traps itself. It is shared by two Te, which close from 4.13 to 3.74 Å and hold 40% and 29% of its orbital.", "With the Fermi level at the valence-band top, the formation energy is 2.75 eV at a charge of 0. By these runs that charge is never stable.", "Only the nearest neighbours are listed, so longer bonds may be left out. HSE06 often makes so wide a gap too narrow, by a few tenths of an eV or, in the widest, by over 2 eV, so levels may lie further from one edge or both than is given, and one just inside the true gap may be missed. The edges' error also passes into the formation energies of charged states, and of those with a shallow or localised carrier."]}, "run_times": {"this_property": ["Our DFT code, r²SCAN single point (2 atoms, 6×6×6 k-mesh): 3 s on 4 vCPUs (Intel Xeon).", "Our DFT code, HSE06 single point (2 atoms, 6×6×6 k-mesh): 4 s on 16 vCPUs (Intel Xeon).", "Our DFT code, r²SCAN single point with band energies (2 atoms, 7×7×7 k-mesh, bands at 4 k-points): 6 s on 4 vCPUs (Intel Xeon).", "Our DFT code, r²SCAN DFPT Γ-point phonons, permittivity and Born charges with their ground state (2 atoms, 6×6×6 k-mesh, 6×6×6 k-mesh for the density and further k-points of its own for the field's response): 9 s on 4 vCPUs (Intel Xeon).", "pydefect, finite-size charge corrections, 18 runs: 2 to 3 s each on 4 vCPUs (AMD EPYC), summing to 39 s.", "Its runs, timed or not, include those on the perfect crystal, and any on an element, but not those behind its hull of competing phases."]}}